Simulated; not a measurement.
{"formula": "LaAgOTe", "space_group": "P4/nmm", "property": "point defect", "of": {"defect": "V on La's site"}, "method": {"name": "HSE06 supercell at one k-point, with the atoms held where r²SCAN left them after a search in PBEsol, and corrected for its size", "program": "VASP 6.6.1, with our DFT code for the band gap and the permittivities, and pydefect 0.10.1 for the correction", "known_error": "Twelve levels of V to Ni in five semiconductors, none an oxide or halide, lay 0.2 eV too near the valence band on average and up to 0.75."}, "notes": ["Charges from +3 to −2 were calculated, in a supercell of 48 atoms whose images lie 9.5 Å apart. There, at one mean-value k-point, away from Γ, VASP relaxed 28 defect structures with PBEsol, and then, with r²SCAN, the best at each charge that the defect held. A relaxation stops, often at its first step in the second functional, once it is predicted to gain under 4 meV more in the first or 8 meV in the second, and that gain is counted. One that runs out of steps may have up to 50 meV left. The size correction (after Kumagai and Oba) uses a static permittivity of 17 to 21 by axis.", "Only the nearest neighbours are listed, so longer bonds may be left out.", "The remaining notes are on the crystal's structure and ground state.", "r²SCAN puts Cu's and Ag's filled d levels too high, so such a compound's gap is typically 0.6 to 1.1 eV too narrow, and can close.", "With spin–orbit coupling a gap in r²SCAN is usually too narrow, so it needn't be nearer the real one than the gap without."], "caution": "Some of these results are doubtful; see the notes after them.", "values": {"host_band_gap_eV": 2.4, "stable_charges": [0, -1, -2], "transition_levels": [{"charges": "0/-1", "above_valence_band_eV": 0.78, "below_conduction_band_eV": 1.61}, {"charges": "-1/-2", "above_valence_band_eV": 2.25, "below_conduction_band_eV": 0.15}]}, "structure": {"origin_choice": 2, "cell": {"a": 4.236, "c": 9.983}, "sites": [["Ag", "2a", 0.75, 0.25, 0], ["La", "2c", 0.25, 0.25, 0.3838], ["O", "2b", 0.75, 0.25, 0.5], ["Te", "2c", 0.25, 0.25, 0.802]], "relaxed_in": "r²SCAN", "starting_structure": "a calculated one, made by putting other elements into a structure from the Materials Project or the Crystallography Open Database and relaxing it with the learned potential PET-OMat"}, "ground_state": {"method": "r²SCAN", "program": "our DFT code", "energy_above_hull_meV_per_atom": 0, "magnetic_order": "none"}, "notes_on_the_results": {"notes": ["VASP then ran HSE06 on four of the defect's structures and on the perfect cell, with the atoms held. Those are the states that were stable in r²SCAN or might become so, with any other spin that lay lowest in PBEsol but that neither of the two could hold, and the hybrid hasn't tested any other charge. The valence-band top is the perfect cell's highest level, moved by r²SCAN's step from its k-point to the true top, and the gap of 2.4 eV is HSE06's by our DFT code. These values leave out spin–orbit coupling, which narrows the ground state's gap by 0.23 eV.", "As the Fermi level rises through the gap, the defect's charge goes from 0 to −1, then −2. (0/−1) lies 0.78 eV above the valence-band top and 1.61 eV below the conduction-band bottom. (−1/−2) lies 2.25 eV above the valence-band top and 0.15 eV below the conduction-band bottom. No positive state was found to be stable in the gap.", "Counting from the valence-band top, the study from r²SCAN's energies, in the same gap, has (0/−1) at 0.90 eV; (−1/−2) at 2.04 eV.", "At a charge of 0, with two unpaired electrons and 96% of the atoms' spin on one V, it has 4 O at 1.96 to 1.99 Å, where La had 4 O at 2.41 Å, and lies 0.9 Å off the site. At a charge of −1, with three unpaired electrons and 96% of the atoms' spin on one V, it has 4 O at 2.06 to 2.18 Å, where La had 4 O at 2.41 Å, and lies 0.8 Å off the site. At a charge of −2, with four unpaired electrons and 88% of the atoms' spin on one V, it has 4 O at 2.13 to 2.16 Å and 1 Te at 2.97 Å, where La had 4 O at 2.41 Å, and lies 1.1 Å off the site.", "In HSE06 some of the charge is in a band at a charge of +2, so that state is left out.", "Where V has a partly filled d or f shell, its levels are less sure, since its structures and spins come from semilocal functionals, and a hybrid too can misplace such a shell. Much of the conduction-band bottom lies on La, whose 4f levels r²SCAN misplaces, so the defect's levels are less sure than usual. That near the conduction-band bottom, and at so high a charge, (−1/−2) may not lie in the gap at all, given the error of the correction for the cell's size."]}, "run_times": {"this_property": ["Our DFT code, r²SCAN single point (8 atoms, 64 k-points): 4 s on 4 vCPUs (AMD EPYC).", "Our DFT code, HSE06 single point with band energies (8 atoms, 64 k-points, bands at 2 k-points): 66 s on 16 vCPUs (Intel Xeon).", "Our DFT code, r²SCAN single point with band energies (8 atoms, 147 k-points, bands at 4 k-points): 6 s on 4 vCPUs (AMD EPYC).", "Our DFT code, r²SCAN DFPT Γ-point phonons, permittivity and Born charges with their ground state (8 atoms, 100 k-points, further k-points of its own for the field's response): 32 s on 16 vCPUs (AMD EPYC).", "pydefect, finite-size charge corrections, 30 runs: 2 to 4 s each on 4 vCPUs, summing to 80 s.", "Its runs, timed or not, include those on the perfect crystal, and the semilocal search for the defect's structures."]}}